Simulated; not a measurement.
{"formula": "Hf4Zn2Al5", "space_group": "P2/m", "property": "orbital make-up of the electronic states", "method": {"name": "r²SCAN, with Löwdin's projections of the states", "program": "our DFT code", "known_error": "In our tests on 61 crystals, our DFT code and VASP agreed within 0.05 eV on a centre and 1 point on a share nine times in ten, but another choice of orbitals often changes a share by 10 to 60% of itself, and typically moves a centre by 0.1 eV, or by 0.3 for an early metal's d and 0.7 for a metal's p."}, "notes": ["Our DFT code projects the states on free atoms' orbitals, made orthogonal by Löwdin's method, and our own script averages over energy, so counts and shares are approximate.", "A shell's centre is the mean energy of the middle 80% of its filled states, over all its element's atoms, and its marks are the means around their 10% and 90% points. Its count includes its share of the bonds, so a formally empty shell has one too.", "In our tests against measurement (in arXiv:1505.05245 and arXiv:2007.11150), r²SCAN put the d states of Zn and Cd 1.6 to 3.2 eV too high.", "Energies are from the Fermi level, and states are counted down to −17 eV. A shell may have gaps between its marks, so its centre is a mean and needn't be a level. Weight in a distant band can pull a mark far out, and the centre too.", "Densities of states are of both spins, and are converged to about 5%, except beside narrow peaks and in dips. Those at the Fermi level are averaged over about 0.1 eV, so beside a steep edge they take in its tail.", "The rest of the states lies in shells that aren't named, such as most elements' outer s, or in no orbital, as between the atoms. Most metals' empty p shells aren't projected on, so their neighbours' counts and shares take in part of that weight.", "These states are calculated without spin–orbit coupling, which would split Hf 5d."], "values": {"filled_shells": {"Hf 5d": {"electrons_per_atom": 3.4, "centre_eV": -2.04, "lower_mark_eV": -5.5, "upper_mark_eV": -0.4}, "Zn 3d": {"electrons_per_atom": 9.9, "centre_eV": -7.53, "lower_mark_eV": -7.8, "upper_mark_eV": -7.1}, "Al 3p": {"electrons_per_atom": 2.3, "centre_eV": -3.07, "lower_mark_eV": -7.0, "upper_mark_eV": -0.7}}, "states_at_the_fermi_level_per_eV_per_atom": 0.41, "mean_states_per_eV_per_atom_in_ranges_from_the_fermi_level": {"−1.5 to 0 eV": 0.62, "−0.3 to 0 eV": 0.45, "0 to 0.3 eV": 0.37, "0 to 1.5 eV": 0.41}, "shares_at_the_fermi_level_percent": {"Hf 5d": 68, "Al 3p": 20, "Zn 3d": 1, "the rest": 11}, "states_at_the_fermi_level_per_eV_per_atom_of_its_element": {"Hf 5d": 0.77, "Zn 3d": 0.021, "Al 3p": 0.18}}, "structure": {"cell": {"a": 7.025, "b": 3.035, "c": 9.186, "beta": 94.57}, "sites": [["Hf", "2m", 0.2194, 0, 0.5548], ["Hf", "2m", 0.3379, 0, 0.112], ["Zn", "2n", 0.4421, 0.5, 0.3663], ["Al", "1b", 0, 0.5, 0], ["Al", "2n", 0.0708, 0.5, 0.295], ["Al", "2n", 0.3047, 0.5, 0.8334]], "relaxed_in": "r²SCAN", "starting_structure": "a calculated one from the Alexandria database"}, "ground_state": {"method": "r²SCAN", "program": "our DFT code", "energy_above_hull_meV_per_atom": 112, "magnetic_order": "none"}, "notes_on_the_results": {"notes": ["Within 1.5 eV of the Fermi level the density of states, per eV and atom and averaged over about 0.1 eV, is highest (0.75) at −0.70 eV. It stays above half of that from −2.93 to +0.13 eV, which reaches beyond those 1.5 eV. Within 1.5 eV of the Fermi level it is lowest (0.34) at +0.25 eV."]}, "run_times": {"this_property": ["Our DFT code, r²SCAN single point with density of states (11 atoms, 240 k-points, 1,540-point k-mesh for the density of states): 29 s on 16 vCPUs (AMD EPYC)."]}}